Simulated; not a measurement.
{"formula": "YNiIn2", "space_group": "Cmcm", "property": "electric field gradients and quadrupole couplings", "method": {"name": "r²SCAN", "program": "our DFT code", "known_error": "In our tests on 74 crystals, 83 quadrupole couplings of various elements lay typically 10% from the measured ones, and within 25% four times in five, though small ones can be far off."}, "notes": ["The gradients are for atoms at rest. Vzz is the tensor's principal value of largest size. A coupling is the size of eQVzz/h, for the isotope's tabulated quadrupole moment Q (Stone, IAEA, INDC(NDS)-0833, 2021).", "Spin–orbit coupling is left out, which can move the gradients at and beside In. In our tests it moved some heavy elements' by next to nothing, and Bi's in Bi₂Se₃ by over half.", "The gradient at Ni is less sure than the known error says. In our repeats of gradients over 0.3 × 10²¹ V/m² that passed our other checks, our DFT code's and VASP's sizes differed by over a quarter at 17 of 48 sites of Ni and 12 of 44 of Ir, against 4% of all others."], "caution": "Some of these results are doubtful; see the notes after them.", "structure": {"cell": {"a": 4.311, "b": 10.466, "c": 7.301}, "sites": [["Y", "4c", 0, 0.0674, 0.25], ["Ni", "4c", 0, 0.7875, 0.25], ["In", "8f", 0, 0.3553, 0.0496]], "relaxed_in": "r²SCAN", "starting_structure": "a measured one from the Crystallography Open Database"}, "values": {"sites": {"Y": {"Vzz_1e21_V_per_m2": -4.96, "asymmetry": 0.95}, "Ni": {"Vzz_1e21_V_per_m2": 2.86, "asymmetry": 0.6, "isotope": "61Ni", "quadrupole_coupling_size_MHz": 11.2, "highest_NQR_line_MHz": 5.93}, "In": {"Vzz_1e21_V_per_m2": 9.18, "asymmetry": 0.04, "Vzz_axis": "along b", "isotope": "115In", "quadrupole_coupling_size_MHz": 171, "highest_NQR_line_MHz": 28.6}}}, "ground_state": {"method": "r²SCAN", "program": "our DFT code", "energy_above_hull_meV_per_atom": 0, "magnetic_order": "none"}, "notes_on_the_results": {"notes": ["By Löwdin's projections, In's p orbital along the axis of Vzz holds 0.73 electrons, and the two across it 0.85 each on average. These counts move charge from anions to cations, so they compare only between sites with like neighbours, and to about 0.03 electron. So small an imbalance says little about the gradient.", "At Y and Ni, a coarser mesh of k-points may change the gradient by up to a quarter, or by 0.04 × 10²¹ V/m² where it is small.", "Where the asymmetry is near 1, Vzz's sign and axis say little."]}, "run_times": {"this_property": ["Our DFT code, r²SCAN single point with electric field gradients, 2 runs (8 atoms): 18 s (2,520 k-points) and 20 s (1,344 k-points) on 16 vCPUs.", "Our DFT code, r²SCAN single point (8 atoms, 540 k-points): 16 s on 4 vCPUs (AMD EPYC).", "Together these used 11 vCPU-minutes."]}}